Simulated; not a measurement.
{"formula": "Mn3Fe2", "space_group": "R-3m", "property": "magnetic ground state among collinear orders", "method": {"name": "r²SCAN", "program": "dft", "known_error": "On metals of V to Ni other than oxides and halides in our tests, it told rightly whether a magnet has a net moment or is an antiferromagnet in 82 of 96, made strong magnets' net moments 14% too large on average, and gave moments to 13 of 22 that have no magnetic order. Its competing phases and elements may have used any of our builds. Put on one zero, their energies agreed within 0.13 meV per atom in nine of ten, but about one magnetic run in fifty ended in another state."}, "notes": ["The moments are spins alone, and a site's is that within a sphere whose radius is about 0.4 of its atom's shortest bond.", "A label such as Mn1 counts that element's sites, in the structure's order.", "r²SCAN puts the magnetic metals Cr, Fe and Co too low in energy beside many of their compounds, so one that has been made can seem unstable, most of all where that element is among its competing phases.", "Plain r²SCAN's moments in the antiferromagnetic metals that we tested were about right where the measured ones are large, but 1 to 2 μB too high where those are about 2 μB or less. Plain r²SCAN also gives moments, small or large, to many metals that have no magnetic order.", "r²SCAN's large moments on Mn made several metals' volumes over 5% too large in our tests."], "caution": "Some of these results are doubtful; see the notes after them.", "structure": {"cell": {"a": 2.695, "c": 32.23}, "sites": [["Mn", "3a", 0, 0, 0], ["Mn", "6c", 0, 0, 0.1997], ["Fe", "6c", 0, 0, 0.401]], "relaxed_in": "r²SCAN", "starting_structure": "a calculated one from the Alexandria database"}, "values": {"magnetic_order": "antiferromagnetic", "kind_of_order_is_decided_in_this_method": false, "net_moment_μB_per_formula_unit": 0.0, "site_moments_μB": {"Mn1": [3.6, -3.6], "Mn2": [3.47, -3.47], "Fe": [3.03, -3.03]}, "list_of_orders": [{"order": "the ground state's order (spins opposed in none of the Fe–Mn2 pairs at 2.66 Å, none of the Fe–Mn1 pairs at 2.69 Å and all of the Mn2–Mn2 pairs at 2.85 Å)", "energy_meV_per_magnetic_atom": -31}, {"order": "spins opposed in none of the Fe–Mn2 pairs at 2.66 Å, half of the Fe–Mn1 pairs at 2.69 Å and all of the Mn2–Mn2 pairs at 2.85 Å", "energy_meV_per_magnetic_atom": -25}, {"order": "parallel spins", "energy_meV_per_magnetic_atom": 0}, {"order": "spins opposed in all of the Fe–Mn2 pairs at 2.66 Å, none of the Fe–Mn1 pairs at 2.69 Å and none of the Mn2–Mn2 pairs at 2.85 Å", "energy_meV_per_magnetic_atom": 15.4}, {"order": "Fe opposed to Mn (spins opposed in all of the Fe–Mn2 pairs at 2.66 Å, all of the Fe–Mn1 pairs at 2.69 Å and none of the Mn2–Mn2 pairs at 2.85 Å)", "energy_meV_per_magnetic_atom": 132}]}, "ground_state": {"method": "r²SCAN", "program": "dft", "energy_above_hull_meV_per_atom": 157}, "notes_on_the_results": {"notes": ["By their coarse meshes of k-points, the list's energies can be several meV off.", "Another structure of this formula, one built by analogy with a form of Re₃Fe₂, in space group P4_132, lies 51 meV per atom below the crystal.", "The magnetic order is undecided, since the lowest states are too close to rank with confidence. One of them has a net moment of 3.6 μB per formula unit, and the values are for another. Spins are opposed in all of the Mn2–Mn2 pairs at 2.64 Å and in none of the Fe–Mn1 pairs at 2.68 Å.", "This is the lowest state found from 27 collinear starts. The list's distances and energies, per Mn or Fe atom, are from rougher runs with fewer k-points, on the structure relaxed from parallel spins. With the two compared states relaxed and with the full k-points, this state lies 49 meV per Mn or Fe atom below parallel spins. The list leaves out further states, from +1.2 up."]}}